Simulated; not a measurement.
{"formula": "Ca3Ag4", "space_group": "R-3", "property": "plasma frequency and Fermi velocity", "method": {"name": "r²SCAN", "program": "The DFT code and BoltzTraP2 26.3.1", "known_error": "In our tests on 28 metals, its plasma frequencies missed the measured ones by 13% in the median and were mostly too high, most of all in the magnets Fe and FeSn, at 1.7 and 2.6 times the measured."}, "notes": ["BoltzTraP2 interpolated the bands from 2682 irreducible k-points. The sums over the Fermi surface are at 300 K, without spin–orbit coupling. The plasma frequency is Drude's, unscreened. All electrons are taken to have one mean free path λ, which isn't calculated. Correlations that make electrons heavier are left out."], "structure": {"cell": {"a": 14.088, "c": 5.949}, "sites": [["Ca", "18f", 0.0462, 0.2102, 0.2367], ["Ag", "3a", 0, 0, 0], ["Ag", "3b", 0, 0, 0.5], ["Ag", "18f", 0.0571, 0.2811, 0.7276]], "relaxed_in": "r²SCAN", "starting_structure": "a calculated one, made by putting other elements into a structure from the Materials Project or the Crystallography Open Database and relaxing it with the learned potential PET-OMat"}, "values": {"plasma_frequency_eV": 3.68, "rms_fermi_velocity_1e5_m_per_s": 5.51, "resistivity_times_mean_free_path_1e-16_ohm_m2": 21.4, "lowest_plasma_frequency_eV": 3.62, "highest_plasma_frequency_eV": 3.71, "resistivity_times_mean_free_path_along_best_axis_1e-16_ohm_m2": 21.2, "resistivity_times_mean_free_path_along_worst_axis_1e-16_ohm_m2": 21.9}, "ground_state": {"method": "r²SCAN", "program": "dft", "energy_above_hull_meV_per_atom": 32, "magnetic_order": "none"}, "notes_on_the_results": {"notes": ["The plasma frequency is 3.71 eV in the ab plane and 3.62 along c, with a root mean square of 3.68. On their own k-mesh, these sums have 0.42 states per eV and atom at the Fermi level.", "The resistivity times λ is 21.2 × 10⁻¹⁶ Ω m² in the ab plane and 21.9 along c, with a harmonic mean of 21.4."]}, "run_times": {"this_property": ["r²SCAN single point with band energies, 13 runs (14 atoms, 135 k-points): from 13 s (bands at 46 k-points) to 58 s (bands at 320 k-points) on 16 vCPUs, summing to 6.6 min.", "BoltzTraP2, band interpolation and Boltzmann transport, 5 runs (14 atoms, 6 bands): from 4 s (46 irreducible k-points) to 41 s (2,682 irreducible k-points) on 4 vCPUs (AMD EPYC), summing to 62 s.", "Together these used 1.8 vCPU-hours."]}}